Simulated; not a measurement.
{"formula": "MnGa2Se4", "space_group": "I-42m", "property": "refractive index and optical absorption", "method": {"name": "r²SCAN by independent particles, moved to HSE06's gap, without excitons, local fields, phonons or spin–orbit coupling", "program": "dft", "known_error": "We have no test on magnets, and in our tests on 54 other crystals with direct gaps over 1.2 eV, it missed the refractive index measured below the gap by 3% on average."}, "notes": ["In a magnet one shift for all transitions is crude, and those within an ion's own shell, which colour many such crystals, are missing.", "The onsets share the error of HSE06's gap. In our tests on eight chalcogenides of divalent manganese, HSE06 missed the measured gap by 0.3 eV on average, and was about 1 eV too narrow in the one oxide.", "The remaining notes are on the crystal's structure and ground state.", "A real form can lie above another if it is made at high pressure or temperature. DFT can also misrank two forms, as r²SCAN puts rutile above anatase, and hcp Co above bcc.", "r²SCAN can choose the wrong magnetic order, or give one to a crystal that really has none."], "caution": "Some of these results are doubtful; see the notes after them.", "values": {"refractive_index_at_long_wavelengths": 2.54, "electronic_permittivity": 6.44, "refractive_index_at_589_nm": 2.79, "refractive_index_at_589_nm_by_polarisation": {"across c": 2.78, "along c": 2.82}, "birefringence_at_long_wavelengths": 0.048, "birefringence_at_589_nm": 0.045, "abbe_number": null, "onset_of_direct_absorption_at_1_per_μm_eV": 2.05, "onset_above_band_gap_eV": 0.13, "onset_of_direct_absorption_at_10_per_μm_eV": 3.24, "direct_absorption_at_589_nm_per_μm": 1.3, "efficiency_of_an_ideal_solar_cell_0.5_μm_thick_by_direct_absorption_percent": 19.4}, "structure": {"cell": {"a": 5.47, "c": 11.671}, "sites": [["Mn", "2a", 0, 0, 0], ["Ga", "4d", 0, 0.5, 0.25], ["Se", "8i", 0.232, 0.232, 0.3756]], "relaxed_in": "r²SCAN", "starting_structure": "a calculated one from the Materials Project"}, "ground_state": {"method": "r²SCAN", "program": "dft", "energy_above_hull_meV_per_atom": 12, "magnetic_order": "antiferromagnetic"}, "notes_on_the_results": {"notes": ["Every transition is moved up by 0.62 eV, which makes the least direct gap 1.97 eV, as in HSE06. The band gap in HSE06 is 1.92 eV, and without phonons nothing is absorbed between the two.", "The transition across r²SCAN's least direct gap is allowed: its Kane energy 2|p|²/m is 2.19 eV, as a mean over polarisations (3.3 across c and 0.00 along c). That is summed over the 2 transitions within about 0.03 eV of the lowest.", "Some polarisation reaches 1 per μm at 2.01 eV, and at 2.36 eV all of them do, a spread of 0.36 eV. By axis, it is first reached at 2.01 eV across c and 2.36 eV along c.", "Up to 9 eV, the mean ε₂, smoothed, has peaks of 9.3 at 5.1 eV and 9.0 at 6.1 eV.", "Light of 589 nm lies above the direct gap, so the index there is the real part of a complex one, which we haven't tested and which can change fast with the wavelength. The mean index rises by 0.1653 from 656 to 486 nm, for an Abbe number of 10.9, which doesn't count, since the crystal absorbs at or near those wavelengths.", "Sunlight (AM1.5G) offers 16.5 mA/cm² above the band gap of 1.92 eV, of which a film 500 nm thick on a mirror, with no reflection at its front, absorbs 13.1 by direct transitions. With only the radiative loss of a perfect absorber with that gap, a film's efficiency would be 19.4%.", "The remaining notes are on the crystal's structure and ground state.", "The crystal lies 12 meV per atom above another structure of this formula, a measured one (COD 7222755) in space group I-4.", "Without a U, the gap in r²SCAN of a compound with moments on an open d shell can be several times too narrow."]}, "run_times": {"this_property": ["HSE06 single point with band energies (14 atoms, 18 k-points, bands at 1 k-point, spin-polarised): 2.2 min on 16 vCPUs (Intel Xeon).", "r²SCAN single point with independent-particle optics, 2 runs (14 atoms, 128 k-points, spin-polarised): 1.8 min (1 k-point for the optics, 32 empty bands) and 33 min (74 empty bands) on 4 vCPUs.", "Together these used 2.9 vCPU-hours."]}}